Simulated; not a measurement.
{"molecule": "PH2(iPr)", "what": "How isopropylphosphine ionises, takes up an electron and breaks into ions, in the gas", "formula": "C3H9P", "ligands": {"iPr": "isopropyl"}, "about": "Each species is calculated as one molecule in vacuum, in its lowest form found. Molecules are chosen to fill series, and some have never been made.", "series": ["The ions of MH2(iPr), in the gas", "The ions of P(iPr)X2, in the gas", "The ions of PH2X, in the gas", "The ions of PH₃₋ₙ(iPr)ₙ, in the gas", "Ions by the loss of H from MH2(iPr), in the gas", "Ions by the loss of X from P(iPr)X2, in the gas", "Ions by the loss of H from PH2X, in the gas", "Ions by the loss of iPr from MH2(iPr), in the gas", "Ions by the loss of iPr from P(iPr)X2, in the gas", "Ions by the loss of X from PH2X, in the gas"], "method": {"program": "PySCF 2.15.1, with density fitting. Our own code converges most of its orbitals, by direct minimisation, moves the atoms, and does some of its sums in a faster order.", "structures": "Relaxed in ωB97X-D3(BJ) and def2-TZVP (def2-SVP on C and H past 12 atoms), with core potentials beyond Kr, and with diffuse s and p functions for an anion. Differences of its forces gave the harmonic vibrations. Hirshfeld's charges and spins rest on spherical, spin-restricted Hartree–Fock atoms in their ground configurations, with fractional fillings.", "search": "A neutral's shapes, conformers and spins were searched with the learned potential OrbMol-v2, and then with DFT. Each ion was relaxed in its likely spins, first in def2-SVP, from the neutral's structure, from forms that the potential proposed and, with up to 8 atoms, from stretched and bent ones. It's the lowest form that any start reached, even if its bonds changed. Other isomers weren't searched for, and may lie lower.", "energies": "Differences of single points on those structures, with all electrons and scalar relativity (X2C), in x2c-TZVPPall with diffuse s, p and d functions (on H, x2c-TZVPall with a diffuse s). Each electronic state is the lowest found in ωB97X-D3(BJ), and the other methods start from it. Open shells are unrestricted, and so is a singlet where that was found to lower it. The main method is ωB97M-V, whose VV10 term is added after convergence, and B2GP-PLYP is a double hybrid. Each species has the spin that is lowest in ωB97M-V, unless all three other functionals put another lower. PBE0, and r²SCAN more so, tend to spread a hole or an extra electron too widely, which makes such ions too stable. An anion counts only if it holds its electron, in ωB97M-V and at its own structure, since the energy of one that doesn't depends on the basis.", "CCSD(T)": "On BHandHLYP's determinant of the same state, in x2c-QZVPPall with diffuse s to f functions (on H, x2c-TZVPPall with diffuse s and p). The empty orbitals are cut to the natural ones with fillings over about 10⁻⁴, and MP2 adds the rest. The valence is correlated, with the outer core of groups 1 to 12 and the filled d shell of groups 13 and 14. It isn't extrapolated to a complete basis.", "shared_terms": "Every method's value includes the same spin–orbit shift, from two-component X2C with Boettger's screening, in a split-valence basis, with 30% exact and 70% non-collinear Slater exchange, whose spin part is scaled where a transition metal's spin would otherwise change. In tests that scaling itself lowered a state by up to 0.14 eV (2% of an ionisation energy), and which states had it isn't recorded. The shift can also miss much of a degenerate level's lowering, which matters most in small radicals of heavy metals. Adiabatic values and thresholds are for 0 K, with the same unscaled zero-point energies. Vertical ones have none. An affinity is positive where the anion lies below the neutral.", "neutrals_whose_search_was_refined_in_PBE0-D3(BJ)_in_dft": ["PH2(iPr)", "PH2", "iPr"]}, "checks_against_measurements": ["On 58 measured vertical ionisation energies of main-group molecules (all closed-shell, and mostly halides, hydrides and organics), ωB97M-V is off by a mean of 0.14 eV (1.3%), which passes the limit of 3% that was set beforehand, as do its trends. Its mean signed error is -0.7%, and its largest is 0.64 eV. Its differences between related molecules are 8% off, and 123 of the 123 that are clearly not zero have the right sign. The other methods' mean errors are PBE0-D3(BJ) 2.6% on 58, r²SCAN-D4 3.9% on 58, B2GP-PLYP-D3(BJ) 1.5% on 58, CCSD(T) 0.8% on 57.", "On 34 measured adiabatic ionisation energies of main-group molecules (mostly small hydrides, halides and alkyls, and none of Ga, In, Sn or Zn), ωB97M-V is off by a mean of 0.16 eV (1.6%), which passes the limit of 3% that was set beforehand, as do its trends. It had no case like this one, so this counts as unchecked.", "On 16 measured thresholds of dissociative ionisation (of halomethanes, three hydrides and three carbonyls), ωB97M-V is off by a mean of 0.25 eV (2.1%), which passes the limit of 3% that was set beforehand, as do its trends. It had no case like this one, so this counts as unchecked.", "Vertical affinities and the other thresholds have no check of their own."], "check_of_the_search": "120 of these molecules, of up to 25 atoms, were drawn at random and calculated again from other starts, with twice the search. Of 63 main-group ones, 59 kept their ionisation energies and adiabatic affinity within 0.05 eV (about 0.5% of an ionisation energy), and in 1 a value changed by over 0.2 eV or only one search found the ion. Of 57 with a transition metal, 54 kept their ionisation energies and adiabatic affinity within 0.05 eV (about 0.5% of an ionisation energy), and in none a value changed by over 0.2 eV or only one search found the ion.", "check_in_a_second_code": "Psi4 1.11 repeated ωB97M-V's single points for 56 small molecules drawn at random, from its own first guess and with no search for the electronic state. Of 99 adiabatic ionisation energies and affinities, 88 agree within 0.02 eV (about 0.2% of an ionisation energy, or 1% of an affinity), and 9 differ by over 0.1 eV. In 8 of those Psi4's total energies are the higher, as they would be if it stopped in a higher state. The median difference is 0.3 meV. ", "ionisation": {"vertical_ionisation_energy": {"eV": {"ωB97M-V": 9.34, "PBE0-D3(BJ)": 9.17, "r²SCAN-D4": 9.1, "B2GP-PLYP-D3(BJ)": 9.25, "CCSD(T)": 9.39}, "agreement": "They agree on its sign, and span 0.29 eV (3% of ωB97M-V's).", "of_which_eV": {"spin–orbit": 0.0}}, "adiabatic_ionisation_energy": {"eV": {"ωB97M-V": 8.7, "PBE0-D3(BJ)": 8.51, "r²SCAN-D4": 8.46, "B2GP-PLYP-D3(BJ)": 8.56, "CCSD(T)": 8.72}, "agreement": "They agree on its sign, and span 0.26 eV (3% of ωB97M-V's).", "of_which_eV": {"zero-point": -0.02, "spin–orbit": 0.0}}, "the_ion's_relaxation_from_the_neutral's_structure_in_ωB97M-V_eV": -0.62, "the_orbital_that_is_emptied_in_ωB97M-V": {"percent_on": {"P 3p": 69, "P 3s": 11, "C 2p": 11, "H 1s": 6}, "rms_radius_Å": 1.7, "without_that_electron_it_is_a": "doublet"}}, "attachment": {"notes": ["At the neutral's structure, PH2(iPr)⁻ isn't bound in these calculations, so no vertical affinity is given.", "No form of PH2(iPr)⁻ was found that holds its electron and lies less than 1 eV above PH2(iPr), in ωB97X-D3(BJ) and without zero-point energy."]}, "breaking": {"a_threshold_is": "The least energy that an electron has to bring, for two parts at rest in their lowest forms. An ion can appear later than that, since no barrier or rate of breaking is calculated, and attachment happens only at the molecule's resonances, which aren't calculated either. A negative threshold means that the step gives out energy. To break a bond into neutrals or an ion pair, an electron usually has to excite the molecule first, which can take several eV more than the energy given. Only the breaks that are listed were calculated, and another, such as one within a ligand or the loss of H2 or HX, may need less.", "breaks": [{"parts": [{"species": "PH(iPr)", "name": "hydrido(isopropyl)phosphorus", "spins": {"PH(iPr)": "doublet", "PH(iPr)⁺": "singlet", "PH(iPr)⁻": "singlet"}, "in_ωB97M-V_eV": {"adiabatic ionisation energy, to PH(iPr)⁺ (rearranged)": 7.65, "adiabatic electron affinity": 1.05}, "notes": ["PH(iPr)⁺ has 1 new P–C contact at a bonding distance (2.09 Å).", "In the search's def2-SVP, the lowest form with the neutral's bonds is a singlet 0.7 eV higher, which may not be a minimum."]}, {"species": "H", "name": "hydrogen atom", "spins": {"H": "doublet", "H⁺": "singlet", "H⁻": "singlet"}, "in_ωB97M-V_eV": {"adiabatic ionisation energy": 13.45, "adiabatic electron affinity": 0.76}}], "thresholds": [{"bond dissociation energy at 0 K": "PH2(iPr) → PH(iPr) + H", "eV": {"ωB97M-V": 3.46, "PBE0-D3(BJ)": 3.3, "r²SCAN-D4": 3.3, "B2GP-PLYP-D3(BJ)": 3.34, "CCSD(T)": 3.44}, "agreement": "They agree on its sign, and span 0.16 eV (5% of ωB97M-V's).", "of_which_eV": {"zero-point": -0.28, "spin–orbit": 0.0}}, {"dissociative ionisation": "e⁻ + PH2(iPr) → PH(iPr)⁺ (rearranged) + H + 2 e⁻", "eV": {"ωB97M-V": 11.11, "PBE0-D3(BJ)": 11.03, "r²SCAN-D4": 11.11, "B2GP-PLYP-D3(BJ)": 11.14, "CCSD(T)": 11.26}, "agreement": "They agree on its sign, and span 0.23 eV (2% of ωB97M-V's).", "of_which_eV": {"zero-point": -0.28, "spin–orbit": 0.0}, "dissociation_energy_of_PH2(iPr)⁺_into_these_in_ωB97M-V_eV": 2.42}, {"dissociative ionisation": "e⁻ + PH2(iPr) → PH(iPr) + H⁺ + 2 e⁻", "eV": {"ωB97M-V": 16.91, "PBE0-D3(BJ)": 16.94, "r²SCAN-D4": 16.9, "B2GP-PLYP-D3(BJ)": 16.91, "CCSD(T)": 17.04}, "agreement": "They agree on its sign, and span 0.14 eV (1% of ωB97M-V's).", "of_which_eV": {"zero-point": -0.28, "spin–orbit": 0.0}, "dissociation_energy_of_PH2(iPr)⁺_into_these_in_ωB97M-V_eV": 8.22}, {"dissociative attachment": "e⁻ + PH2(iPr) → PH(iPr)⁻ + H", "eV": {"ωB97M-V": 2.41, "PBE0-D3(BJ)": 2.38, "r²SCAN-D4": 2.37, "B2GP-PLYP-D3(BJ)": 2.4, "CCSD(T)": 2.37}, "agreement": "They agree on its sign, and span 0.04 eV (2% of ωB97M-V's).", "of_which_eV": {"zero-point": -0.31, "spin–orbit": 0.0}}, {"dissociative attachment": "e⁻ + PH2(iPr) → PH(iPr) + H⁻", "eV": {"ωB97M-V": 2.7, "PBE0-D3(BJ)": 2.72, "r²SCAN-D4": 2.62, "B2GP-PLYP-D3(BJ)": 2.83, "CCSD(T)": 2.72}, "agreement": "They agree on its sign, and span 0.21 eV (8% of ωB97M-V's).", "of_which_eV": {"zero-point": -0.28, "spin–orbit": 0.0}}, {"ion pair": "e⁻ + PH2(iPr) → PH(iPr)⁺ (rearranged) + H⁻ + e⁻", "eV": {"ωB97M-V": 10.35, "PBE0-D3(BJ)": 10.45, "r²SCAN-D4": 10.43, "B2GP-PLYP-D3(BJ)": 10.63, "CCSD(T)": 10.54}, "agreement": "They agree on its sign, and span 0.28 eV (3% of ωB97M-V's).", "of_which_eV": {"zero-point": -0.28, "spin–orbit": 0.0}}]}, {"parts": [{"species": "PH2", "name": "phosphorus dihydride", "spins": {"PH2": "doublet", "PH2⁺": "singlet", "PH2⁻": "singlet"}, "in_ωB97M-V_eV": {"adiabatic ionisation energy": 9.68, "adiabatic electron affinity": 1.23}}, {"species": "iPr", "name": "isopropyl radical", "spins": {"iPr": "doublet", "iPr⁺": "singlet", "iPr⁻": "singlet"}, "in_ωB97M-V_eV": {"adiabatic ionisation energy": 7.24, "adiabatic electron affinity": -0.29}}], "thresholds": [{"bond dissociation energy at 0 K": "PH2(iPr) → PH2 + iPr", "eV": {"ωB97M-V": 2.84, "PBE0-D3(BJ)": 2.7, "r²SCAN-D4": 2.5, "B2GP-PLYP-D3(BJ)": 2.74, "CCSD(T)": 2.84}, "agreement": "They agree on its sign, and span 0.34 eV (12% of ωB97M-V's).", "of_which_eV": {"zero-point": -0.28, "spin–orbit": 0.0}}, {"dissociative ionisation": "e⁻ + PH2(iPr) → PH2⁺ + iPr + 2 e⁻", "eV": {"ωB97M-V": 12.52, "PBE0-D3(BJ)": 12.69, "r²SCAN-D4": 12.66, "B2GP-PLYP-D3(BJ)": 12.54, "CCSD(T)": 12.63}, "agreement": "They agree on its sign, and span 0.17 eV (1% of ωB97M-V's).", "of_which_eV": {"zero-point": -0.28, "spin–orbit": 0.0}, "dissociation_energy_of_PH2(iPr)⁺_into_these_in_ωB97M-V_eV": 3.83}, {"dissociative ionisation": "e⁻ + PH2(iPr) → PH2 + iPr⁺ + 2 e⁻", "eV": {"ωB97M-V": 10.08, "PBE0-D3(BJ)": 10.07, "r²SCAN-D4": 9.92, "B2GP-PLYP-D3(BJ)": 10.08, "CCSD(T)": 10.25}, "agreement": "They agree on its sign, and span 0.33 eV (3% of ωB97M-V's).", "of_which_eV": {"zero-point": -0.27, "spin–orbit": 0.0}, "dissociation_energy_of_PH2(iPr)⁺_into_these_in_ωB97M-V_eV": 1.39}, {"dissociative attachment": "e⁻ + PH2(iPr) → PH2⁻ + iPr", "eV": {"ωB97M-V": 1.61, "PBE0-D3(BJ)": 1.56, "r²SCAN-D4": 1.38, "B2GP-PLYP-D3(BJ)": 1.64, "CCSD(T)": 1.62}, "agreement": "They agree on its sign, and span 0.26 eV (16% of ωB97M-V's).", "of_which_eV": {"zero-point": -0.3, "spin–orbit": 0.0}}, {"dissociative attachment": "e⁻ + PH2(iPr) → PH2 + iPr⁻", "eV": {"ωB97M-V": 3.13, "PBE0-D3(BJ)": 3.11, "r²SCAN-D4": 2.92, "B2GP-PLYP-D3(BJ)": 3.09, "CCSD(T)": 3.07}, "agreement": "They agree on its sign, and span 0.21 eV (7% of ωB97M-V's).", "of_which_eV": {"zero-point": -0.33, "spin–orbit": 0.0}}, {"ion pair": "e⁻ + PH2(iPr) → PH2⁻ + iPr⁺ + e⁻", "eV": {"ωB97M-V": 8.86, "PBE0-D3(BJ)": 8.93, "r²SCAN-D4": 8.8, "B2GP-PLYP-D3(BJ)": 8.97, "CCSD(T)": 9.04}, "agreement": "They agree on its sign, and span 0.24 eV (3% of ωB97M-V's).", "of_which_eV": {"zero-point": -0.29, "spin–orbit": 0.0}}]}], "notes": ["In ωB97M-V the lowest dissociative ionisation here is e⁻ + PH2(iPr) → PH2 + iPr⁺ + 2 e⁻, at 10.08 eV. It's the lowest in the other methods too.", "In ωB97M-V the lowest dissociative attachment here is e⁻ + PH2(iPr) → PH2⁻ + iPr, at 1.61 eV. It's the lowest in the other methods too."]}, "structures": [{"species": "PH2(iPr)", "spin": "singlet", "in_ωB97X-D3(BJ)": {"parts": [{"part": "P", "count": 1, "Hirshfeld_charge_e": 0.04}, {"part": "H", "count": 2, "distances_Å": {"P–H": 1.42}, "Hirshfeld_charge_e": -0.01}, {"part": "iPr", "count": 1, "distances_Å": {"P–C": 1.857}, "Hirshfeld_charge_e": -0.01}], "angles_degrees": {"C–P–H": [97, 98], "H–P–H": [94]}, "zero_point_energy_eV": 3.063, "atoms_Å": "P 0.000 0.000 0.000; H -0.504 -0.927 -0.951; H -0.452 1.135 -0.727; C -1.221 1.039 2.247; C -1.402 -0.079 1.215; C -2.789 -0.044 0.575; H -1.314 2.030 1.769; H -1.992 0.976 3.032; H -0.234 0.991 2.732; H -1.269 -1.048 1.729; H -2.943 0.904 0.034; H -3.579 -0.127 1.341; H -2.925 -0.867 -0.143"}}, {"species": "PH2(iPr)⁺", "spin": "doublet", "⟨S²⟩_in_ωB97M-V": 0.75, "starts_relaxed": {"by the learned potential": 22, "by DFT": 3}, "in_ωB97X-D3(BJ)": {"parts": [{"part": "P", "count": 1, "Hirshfeld_charge_e": 0.51, "Hirshfeld_spin": 0.79}, {"part": "H", "count": 2, "distances_Å": {"P–H": 1.407}, "Hirshfeld_charge_e": 0.09, "Hirshfeld_spin": 0.04}, {"part": "iPr", "count": 1, "distances_Å": {"P–C": 1.804}, "Hirshfeld_charge_e": 0.32, "Hirshfeld_spin": 0.14}], "angles_degrees": {"C–P–H": [113, 114], "H–P–H": [108]}, "zero_point_energy_eV": 3.042, "atoms_Å": "P 0.000 0.000 0.000; H 0.213 -0.892 -1.067; H -0.041 1.304 -0.528; C -1.589 0.613 2.157; C -1.442 -0.393 1.011; C -2.640 -0.415 0.035; H -1.722 1.639 1.779; H -2.487 0.353 2.737; H -0.728 0.591 2.840; H -1.256 -1.408 1.401; H -2.830 0.579 -0.399; H -3.529 -0.703 0.619; H -2.520 -1.150 -0.774"}}], "run_times": ["ωB97X-D3(BJ) relaxations of a neutral species, with its vibrations, and its single points in four functionals and with spin–orbit coupling, and its ions at that structure, its Hartree–Fock orbitals and its dipole in small fields, in PySCF, 5 runs (1 to 13 atoms): 6 to 901 s each on 4 vCPUs (AMD EPYC).", "CCSD(T) in a quadruple-zeta basis, in PySCF, 5 runs (12 to 13 atoms): 61 to 407 s each on 8 vCPUs (AMD EPYC).", "search over the ions' shapes, conformers and spins, with the learned potential OrbMol-v2, 4 runs (3 to 13 atoms): 16 to 55 s each on 4 vCPUs (AMD EPYC).", "ωB97X-D3(BJ) relaxations of a cation, with its vibrations, and its single points in four functionals and with spin–orbit coupling, in PySCF, 5 runs (1 to 13 atoms): 4 to 342 s each on 4 vCPUs (AMD EPYC).", "ωB97X-D3(BJ) relaxations of an anion, in PySCF (13 atoms): 109 s on 4 vCPUs (AMD EPYC).", "search over shapes, conformers and spins, with the learned potential OrbMol-v2 (12 atoms): 28 s on 4 vCPUs (AMD EPYC).", "ωB97X-D3(BJ) relaxations of an anion, with its vibrations, and its single points in four functionals and with spin–orbit coupling, in PySCF, 4 runs (1 to 12 atoms): 4 to 431 s each on 4 vCPUs (AMD EPYC).", "CCSD(T) in a quadruple-zeta basis, in PySCF, 9 runs (1 to 10 atoms): 4 to 134 s each on 4 vCPUs (AMD EPYC)."]}